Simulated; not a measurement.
{"formula": "AlSbSe3", "space_group": "Cmc2_1", "property": "lattice thermal conductivity", "of": {"temperature_K": 300}, "method": {"name": "harmonic phonons by finite displacements in r²SCAN+rVV10", "program": "Our DFT code for the forces and phonopy 4.13 for the interpolation, with our own scripts for the force constants and sums", "known_error": "In our tests of r²SCAN, 11 of 136 crystals with a measured structure had an imaginary mode, and in 7 crystals whose lowest mode was at 20i to 73i cm⁻¹, VASP's lay within 9 cm⁻¹ of it."}, "notes": ["Wavevectors q are in the reciprocal axes of the conventional cell. After ≡ comes the shortest equivalent one.", "The values leave out spin–orbit coupling.", "The remaining notes are on the crystal's structure and ground state.", "The gap in r²SCAN+rVV10 is typically 20 to 30% too narrow, by our tests.", "With spin–orbit coupling a gap in r²SCAN+rVV10 is usually too narrow, so it needn't be nearer the real one than the gap without."], "structure": {"cell": {"a": 3.969, "b": 21.925, "c": 6.336}, "sites": [["Al", "4a", 0, 0.1111, 0], ["Sb", "4a", 0, 0.3423, 0.0627], ["Se", "4a", 0, 0.0859, 0.3596], ["Se", "4a", 0, 0.2091, 0.8424], ["Se", "4a", 0, 0.4365, 0.3355]], "relaxed_in": "r²SCAN+rVV10", "starting_structure": "a calculated one from the Alexandria database"}, "values": {"conductivity_W_per_m_K": null}, "ground_state": {"method": "r²SCAN+rVV10", "program": "our DFT code", "energy_above_hull_meV_per_atom": 32, "magnetic_order": "none"}, "notes_on_the_results": {"notes": ["No conductivity was calculated, since the Boltzmann equation needs every phonon to be real.", "There are imaginary modes at 1 of the 6 wavevectors that were calculated. The lowest calculated mode is 10i cm⁻¹ at the zone-boundary point q = (1, 0, 0) ≡ (0, 1, 0). It has 63% of its kinetic energy on Se and 30% on Sb, and moves the atoms mostly along a. So the crystal would probably distort at 0 K, unless zero-point motion prevents it. Heat can make such a structure stable, which harmonic phonons can't show."]}, "run_times": {"this_property": ["Our DFT code, r²SCAN+rVV10 single point (10 atoms, 160 k-points): 31 s on 4 vCPUs (AMD EPYC).", "Our DFT code, r²SCAN+rVV10 single point, 80 runs: from 11 s (10 atoms, 160 k-points) to 37 s (20 atoms, 80 k-points) on 16 vCPUs (AMD EPYC), summing to 36 min.", "Our DFT code, r²SCAN DFPT permittivity and Born charges with their ground state (10 atoms, 60 k-points, further k-points of its own for the field's response): 74 s on 4 vCPUs (AMD EPYC 9R45).", "phonopy, phonon spectrum and thermal properties from given force constants (10 atoms): 2 s on 4 vCPUs (AMD EPYC).", "phonopy, phonon density of states from given force constants (10 atoms): 2 s on 4 vCPUs (AMD EPYC).", "Together these used 9.6 vCPU-hours."]}}